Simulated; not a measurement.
{"formula": "Mn4FeRh5", "space_group": "P4/mmm", "property": "magnetic ground state among collinear orders", "method": {"name": "r²SCAN", "program": "dft", "known_error": "On metals of V to Ni other than oxides and halides in our tests, it told rightly whether a magnet has a net moment or is an antiferromagnet in 82 of 96, made strong magnets' net moments 14% too large on average, and gave moments to 13 of 22 that have no magnetic order. Its competing phases and elements may have used any of our builds. Put on one zero, their energies agreed within 0.13 meV per atom in nine of ten, but about one magnetic run in fifty ended in another state."}, "notes": ["The moments are spins alone, and a site's is that within a sphere whose radius is about 0.4 of its atom's shortest bond.", "A label such as Mn1 counts that element's sites, in the structure's order.", "The polarisation is averaged over about 0.1 eV.", "Moments that are too large can reverse the polarisation's sign, as they do in iron.", "r²SCAN puts the magnetic metals Cr, Fe and Co too low in energy beside many of their compounds, so one that has been made can seem unstable, most of all where that element is among its competing phases.", "In our tests r²SCAN made most magnetic metals' net moments too large, a few by over half. A weak moment can be several times too large, and even a large one may not be real.", "r²SCAN's large moments on Mn made several metals' volumes over 5% too large in our tests."], "caution": "Some of these results are doubtful; see the notes after them.", "values": {"magnetic_order": "ferromagnetic", "kind_of_order_is_decided_in_this_method": true, "net_moment_μB_per_formula_unit": 21.6, "magnetisation_T": 1.82, "site_moments_μB": {"Mn1": 3.81, "Mn2": 3.69, "Fe": 3.46, "Rh1": 0.47, "Rh2": 0.9, "Rh3": 0.49}, "spin_polarisation_at_fermi_level_percent": 69, "list_of_orders": [{"order": "parallel spins", "energy_meV_per_magnetic_atom": 0}, {"order": "spins opposed in none of the Mn1–Mn2 pairs at 3.02 Å, none of the Mn1–Mn1 pairs at 3.02 Å, 1/5 of the Mn2–Mn2 pairs at 3.02 Å and none of the Fe–Mn1 pairs at 3.03 Å", "energy_meV_per_magnetic_atom": 12.8}, {"order": "spins opposed in all of the Mn1–Mn2 pairs at 3.02 Å, none of the Mn1–Mn1 pairs at 3.02 Å, none of the Mn2–Mn2 pairs at 3.02 Å and none of the Fe–Mn1 pairs at 3.03 Å", "energy_meV_per_magnetic_atom": 40}, {"order": "Fe opposed to Mn (spins opposed in none of the Mn1–Mn2 pairs at 3.02 Å, none of the Mn1–Mn1 pairs at 3.02 Å, none of the Mn2–Mn2 pairs at 3.02 Å and all of the Fe–Mn1 pairs at 3.03 Å)", "energy_meV_per_magnetic_atom": 55}]}, "structure": {"cell": {"a": 3.021, "c": 15.129}, "sites": [["Mn", "2g", 0, 0, 0.2005], ["Mn", "2g", 0, 0, 0.4], ["Fe", "1a", 0, 0, 0], ["Rh", "1d", 0.5, 0.5, 0.5], ["Rh", "2h", 0.5, 0.5, 0.0961], ["Rh", "2h", 0.5, 0.5, 0.3005]], "relaxed_in": "r²SCAN", "starting_structure": "a guess, made by putting other elements into another crystal's structure, and relaxing or resizing it with learned potentials"}, "ground_state": {"method": "r²SCAN", "program": "dft", "energy_above_hull_meV_per_atom": 6}, "notes_on_the_results": {"notes": ["By their coarse meshes of k-points, the list's energies can be several meV off.", "This is the lowest state found from 26 collinear starts. The list's distances and energies, per Mn or Fe atom, are from rougher runs with fewer k-points, on the structure relaxed from parallel spins. With the two compared states relaxed and with the full k-points, the best other state lies 7.9 meV per Mn or Fe atom higher. The list leaves out further states, from +59 up.", "The ground state leaves out spin–orbit coupling, which is strong on Rh, and can change or remove the moments, and with them the order and any gap."]}}